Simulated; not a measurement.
{"formula": "GaF3", "space_group": "R-3c", "property": "point defect", "of": {"defect": "interstitial F"}, "method": {"name": "HSE06 supercell at one k-point, with the atoms held where r²SCAN left them after a search in PBEsol, and corrected for its size", "program": "VASP 6.6.1, with our DFT code for the band gap and the permittivities, and pydefect 0.10.1 for the correction"}, "notes": ["Charges from +1 to −1 were calculated, in a supercell of 64 atoms whose images lie 9.9 Å apart. There, at one mean-value k-point, away from Γ, VASP relaxed nine defect structures with PBEsol, and then, with r²SCAN, the best at each charge that the defect held. A relaxation stops, often at its first step in the second functional, once it is predicted to gain under 4 meV more in the first or 8 meV in the second, and that gain is counted. One that runs out of steps may have up to 50 meV left. The size correction (after Kumagai and Oba) uses a static permittivity of 5.8 to 6.6 by axis.", "Each charge's spin was chosen at a k-point that splits degenerate levels, and in PBEsol unless another came close there, so a higher one may be the true one. Only the nearest neighbours are listed, so longer bonds may be left out.", "The remaining notes are on the crystal's structure and ground state.", "The gap of a halide in r²SCAN is typically 25 to 35% too narrow, by our tests."], "caution": "Some of these results are doubtful; see the notes after them.", "structure": {"cell": {"a": 4.936, "c": 13.1}, "sites": [["Ga", "6b", 0, 0, 0], ["F", "18e", 0.3805, 0, 0.25]], "relaxed_in": "r²SCAN", "starting_structure": "a measured one from the Crystallography Open Database"}, "values": {"host_band_gap_eV": 7.75, "stable_charges": [1, 0, -1], "transition_levels": [{"charges": "+1/0", "above_valence_band_eV": 1.52, "below_conduction_band_eV": 6.23}, {"charges": "0/-1", "above_valence_band_eV": 3.82, "below_conduction_band_eV": 3.93}]}, "ground_state": {"method": "r²SCAN", "program": "our DFT code", "energy_above_hull_meV_per_atom": 0, "magnetic_order": "none"}, "notes_on_the_results": {"notes": ["VASP then ran HSE06 on three of the defect's structures and on the perfect cell, with the atoms held. Those are the states that were stable in r²SCAN or might become so, and the hybrid hasn't tested any other charge. The valence-band top is the perfect cell's highest level, moved by r²SCAN's step from its k-point to the true top, and the gap of 7.7 eV is HSE06's by our DFT code.", "As the Fermi level rises through the gap, the defect's charge goes from +1 to 0, then −1. (+1/0) lies 1.52 eV above the valence-band top and 6.23 eV below the conduction-band bottom. (0/−1) lies 3.82 eV above the valence-band top and 3.93 eV below the conduction-band bottom.", "Counting from the valence-band top, the study from r²SCAN's energies, in the same gap, has (+1/0) at 1.79 eV; (0/−1) at 3.84 eV.", "At a charge of −1, it has 2 Ga at 1.92 to 2.00 Å and 4 F at 2.25 to 2.34 Å, and one F atom has moved 0.9 Å away from it. At a charge of 0, with one unpaired electron and 78% of the atoms' spin on one F, it has 2 F at 2.00 Å. At a charge of +1, it has 2 F at 1.70 Å.", "At a charge of +1, HSE06 leaves a force of 0.8 eV/Å, net of any in the perfect cell, on an atom, so that state might gain up to some tenths of an eV by relaxing.", "In the study in r²SCAN, the last hole at a charge of +1 is bound hardly more deeply, if at all, than one that traps itself in the perfect crystal, which gains 1.77 eV with its self-interaction avoided. So it may belong or pass to the host, and that charge may not be stable. HSE06 often makes so wide a gap too narrow, by a few tenths of an eV or, in the widest, by over 2 eV, so levels may lie further from one edge or both than is given, and one just inside the true gap may be missed."], "on_the_method": {"known_error": "This sort of defect wasn't checked systematically, but donors' levels deeper than 0.1 eV were 0.3 eV from measured ones on average, and anion vacancies' 0.5 eV."}}, "run_times": {"this_property": ["Our DFT code, r²SCAN single point (8 atoms, 100 k-points): 3 s on 4 vCPUs (AMD EPYC 9R45).", "Our DFT code, HSE06 single point with band energies (8 atoms, 4×4×4 k-mesh, bands at 2 k-points): 14 s on 16 vCPUs (Intel Xeon).", "Our DFT code, r²SCAN single point with band energies (8 atoms, 6×6×6 k-mesh, bands at 4 k-points): 5 s on 4 vCPUs (Intel Xeon).", "Our DFT code, r²SCAN DFPT Γ-point phonons, permittivity and Born charges with their ground state (8 atoms, 100 k-points, further k-points of its own for the field's response): 25 s on 4 vCPUs (AMD EPYC).", "pydefect, finite-size charge corrections, 11 runs: 2 to 3 s each on 4 vCPUs, summing to 23 s.", "Its runs, timed or not, include those on the perfect crystal, and the semilocal search for the defect's structures."]}}